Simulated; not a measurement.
{"formula": "Cs2BiPaO6", "space_group": "Fm-3m", "property": "electric field gradients and quadrupole couplings", "method": {"name": "r²SCAN", "program": "dft", "known_error": "In our tests on 74 crystals, 83 quadrupole couplings of various elements lay typically 10% from the measured ones, and within 25% four times in five, though small ones can be far off."}, "notes": ["The gradients are for atoms at rest. Vzz is the tensor's principal value of largest size. A coupling is the size of eQVzz/h, for the isotope's tabulated quadrupole moment Q (Stone, IAEA, INDC(NDS)-0833, 2021).", "Spin–orbit coupling is left out, which can move the gradients at and beside Bi and Pa. In our tests it moved some heavy elements' by next to nothing, and Bi's in Bi₂Se₃ by over half.", "The remaining notes are on the crystal's structure and ground state.", "Few compounds of Pa have been made, so a missing competing phase is likelier than usual.", "Where empty 5f levels set the gap, that in r²SCAN can be far narrower than a hybrid functional's, and we haven't tested it against measurement.", "With spin–orbit coupling a gap in r²SCAN is usually too narrow, so it needn't be nearer the real one than the gap without."], "values": {"sites": {"Cs": {"Vzz_1e21_V_per_m2": 0.0}, "Bi": {"Vzz_1e21_V_per_m2": 0.0}, "Pa": {"Vzz_1e21_V_per_m2": 0.0}, "O": {"Vzz_1e21_V_per_m2": 11.3, "asymmetry": 0.0, "Vzz_axis": "along ⟨100⟩ (along its bonds to Bi and Pa)", "isotope": "17O", "quadrupole_coupling_size_MHz": 6.97, "highest_NQR_line_MHz": 2.09}}}, "structure": {"cell": {"a": 8.715}, "sites": [["Cs", "8c", 0.25, 0.25, 0.25], ["Bi", "4a", 0, 0, 0], ["Pa", "4b", 0.5, 0.5, 0.5], ["O", "24e", 0.2488, 0, 0]], "relaxed_in": "r²SCAN", "starting_structure": "a calculated one from the Alexandria database"}, "ground_state": {"method": "r²SCAN", "program": "dft", "energy_above_hull_meV_per_atom": 26, "magnetic_order": "none"}, "notes_on_the_results": {"notes": ["Among the atoms of O, Vzz lies along 3 different directions.", "By Löwdin's projections, O's p orbital along the axis of Vzz holds 1.42 electrons, and the two across it 1.70 each on average. These counts move charge from anions to cations, so they compare only between sites with like neighbours, and to about 0.03 electron. In our tests such counts followed large changes of a gradient, but not always those of about 10%."]}, "run_times": {"this_property": ["r²SCAN single point with electric field gradients (10 atoms, 6×6×6 k-mesh): 12 s on 4 vCPUs (Intel Xeon).", "r²SCAN single point (10 atoms, 6×6×6 k-mesh): 12 s on 4 vCPUs (Intel Xeon).", "Together these used 96 vCPU-seconds."]}}